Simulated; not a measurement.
{"formula": "K2Cd2OSe2", "space_group": "C2/m", "property": "Bader charges", "method": {"name": "r²SCAN+rVV10, with Bader's analysis of the density", "program": "our DFT code", "known_error": "In our tests on over 100 crystals, our DFT code's and VASP's mean charges of an element differed by 0.01 e in the median, and by about 0.3 e at most, in perchlorates, where our DFT code's match a calculation with all the electrons."}, "notes": ["A Bader charge is not an oxidation state: in a salt it's usually smaller, and in an alloy it also counts how the atoms share the space.", "Our own script averages the atoms' charges, and gives any maximum of the density on a bond between two like atoms of a non-metal or metalloid to those atoms.", "The remaining notes are on the crystal's structure and ground state.", "The gap of an oxide of Zn, Cd, In or tetravalent Sn in r²SCAN+rVV10 is often half the real one."], "structure": {"cell": {"a": 12.979, "b": 4.194, "c": 7.393, "beta": 120.93}, "sites": [["K", "4i", 0.4538, 0, 0.7124], ["Cd", "4i", 0.1815, 0, 0.0835], ["O", "2a", 0, 0, 0], ["Se", "4i", 0.1833, 0, 0.709]], "relaxed_in": "r²SCAN+rVV10", "starting_structure": "a calculated one from the Alexandria database"}, "values": {"mean_charges_e": {"K": 0.82, "Cd": 0.85, "O": -1.32, "Se": -1.01}, "mean_basin_volumes_Å3": {"K": 20.8, "Cd": 19.8, "O": 17.5, "Se": 36.9}}, "ground_state": {"method": "r²SCAN+rVV10", "program": "our DFT code", "energy_above_hull_meV_per_atom": 31, "magnetic_order": "none"}, "run_times": {"this_property": ["Our DFT code, r²SCAN+rVV10 single point with Bader charges (7 atoms, 225 k-points): 43 s on 4 vCPUs (Intel Xeon)."]}}